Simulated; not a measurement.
{"formula": "WNi6Rh2", "space_group": "C2/m", "property": "electric field gradients and quadrupole couplings", "method": {"name": "r²SCAN", "program": "our DFT code", "known_error": "In our tests on 74 crystals, none a known magnet or with a U, 83 quadrupole couplings lay typically 10% from the measured ones, but small ones can be far off, and in four salts with nearly degenerate d orbitals Fe's Mössbauer splittings were mostly 1.6 to 3 times too large."}, "notes": ["The gradients are for atoms at rest. Vzz is the tensor's principal value of largest size. A coupling is the size of eQVzz/h, for the isotope's tabulated quadrupole moment Q (Stone, IAEA, INDC(NDS)-0833, 2021). A site's number counts its element's sites in the structure's order.", "Spin–orbit coupling is left out, which can move the gradients at and beside W. In our tests it moved some heavy elements' by next to nothing, and Bi's in Bi₂Se₃ by over half.", "We haven't compared a gradient at W with measurement, so the known error doesn't cover it.", "The gradients are those of the magnetic state, whose order, uneven filling of the orbitals or slight distortion can give a site a gradient or an asymmetry that the structure's symmetry forbids. Where it makes a site's atoms differ, the largest is given. An NQR line leaves out the hyperfine field of that order, which would split it.", "The remaining notes are on the crystal's structure and ground state.", "r²SCAN can give a metal moments that are too large, or that the real one lacks, and can choose the wrong order."], "caution": "Some of these results are doubtful; see the notes after them.", "values": {"sites": {"W": {"Vzz_1e21_V_per_m2": 7.65, "asymmetry": 0.01}, "Ni1": {"Vzz_1e21_V_per_m2": -0.58, "asymmetry": 0.31, "Vzz_axis": "at 29° to its shortest bond (to Ni)", "isotope": "61Ni", "quadrupole_coupling_size_MHz": 2.26, "highest_NQR_line_MHz": 1.15}, "Ni2": {"Vzz_1e21_V_per_m2": -2.01, "asymmetry": 0.14, "Vzz_axis": "at 48° to its shortest bond (to Ni)", "isotope": "61Ni", "quadrupole_coupling_size_MHz": 7.88, "highest_NQR_line_MHz": 3.95}, "Ni3": {"Vzz_1e21_V_per_m2": -1.35, "asymmetry": 0.14, "Vzz_axis": "at 70° to its shortest bond (to Ni)", "isotope": "61Ni", "quadrupole_coupling_size_MHz": 5.3, "highest_NQR_line_MHz": 2.66}, "Rh": {"Vzz_1e21_V_per_m2": -3.45, "asymmetry": 0.16}}}, "structure": {"cell": {"a": 10.881, "b": 3.582, "c": 5.781, "beta": 108.5}, "sites": [["W", "2a", 0, 0, 0], ["Ni", "4i", 0.1185, 0, 0.6801], ["Ni", "4i", 0.226, 0, 0.3324], ["Ni", "4i", 0.3292, 0, 0.998], ["Rh", "4i", 0.4448, 0, 0.6694]], "relaxed_in": "r²SCAN", "starting_structure": "a calculated one from the Alexandria database"}, "ground_state": {"method": "r²SCAN", "program": "our DFT code", "energy_above_hull_meV_per_atom": 64, "magnetic_order": "ferromagnetic"}, "repeats": [{"of": "a calculation of field gradients", "report": ["Electric field gradients at Ni, by VASP in r²SCAN, for the crystal at rest. Vzz is the tensor's principal value of largest size, in 10²¹ V/m², and η its asymmetry. C_Q is the size of eQVzz/h, for ⁶¹Ni, which has spin 3/2 and Q = +162 mb. Every atom is held where it was in our DFT code's calculation of the field gradients.", "Ni1: Vzz = −0.50 at 39° to its shortest bond (to Ni) and η = 0.65, so ⁶¹Ni has C_Q = 1.95 MHz and its NQR line at 1.04 MHz.", "Ni2: Vzz = −1.91 at 47° to its shortest bond (to Ni) and η = 0.03, so ⁶¹Ni has C_Q = 7.50 MHz and its NQR line at 3.75 MHz.", "Ni3: Vzz = −1.29 at 67° to its shortest bond (to Ni) and η = 0.02, so ⁶¹Ni has C_Q = 5.07 MHz and its NQR line at 2.53 MHz.", "Of these sites Ni2 counts, since its gradient is the largest.", "Vzz at other sites: W +8.37, Rh −3.07.", "Spin–orbit coupling is left out, which can move the gradients at and beside W.", "In our tests in r²SCAN, gradients of over 10²¹ V/m² differed between the two codes by 2.5% in the median, and by 14% or more at one site in ten.", "The number of sites follows from the structure, which the repeat holds, so it isn't checked."]}], "notes_on_the_results": {"notes": ["By Löwdin's projections, Ni1's d orbitals hold 8.80 electrons, and dxy + dx²−y² − (dxz + dyz)/2 − dz² is −0.05, with z along the axis of Vzz; Ni2's d orbitals hold 8.79 electrons, and dxy + dx²−y² − (dxz + dyz)/2 − dz² is −0.06, with z along the axis of Vzz; Ni3's d orbitals hold 8.78 electrons, and dxy + dx²−y² − (dxz + dyz)/2 − dz² is −0.04, with z along the axis of Vzz. These counts move charge from anions to cations, so they compare only between sites with like neighbours, and to about 0.03 electron. A positive imbalance makes Vzz more positive, but uneven p orbitals, which aren't counted, often outweigh it.", "The gradient at Ni1, Ni2 and Ni3 is less sure than the known error says. In our repeats of gradients over 0.3 × 10²¹ V/m² that passed our other checks, our DFT code's and VASP's sizes differed by over a quarter at 17 of 48 sites of Ni and 12 of 44 of Ir, against 4% of all others.", "At W and Rh, a coarser mesh of k-points may change the gradient by up to a quarter, or by 0.04 × 10²¹ V/m² where it is small."]}, "run_times": {"this_property": ["Our DFT code, r²SCAN single point with electric field gradients, 2 runs (9 atoms, spin-polarised): 1.9 min (1,760 k-points) and 4.9 min (4,200 k-points) on 16 vCPUs (AMD EPYC).", "Our DFT code, r²SCAN single point (9 atoms, 960 k-points, spin-polarised): 88 s on 16 vCPUs (AMD EPYC).", "Together these used 2.2 vCPU-hours."]}}